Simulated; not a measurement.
{"material": "amorphous Ho₂Mg₂O₅ on monolayer MoSe₂", "family": "amorphous insulators on monolayer channels", "design": {"channel": "MoSe2", "host": "Mg", "guest": "Ho", "share": 0.5, "nitrogen": 0}, "what": "one cell of amorphous Ho₂Mg₂O₅", "formula": "Ho24Mg24O60", "method": "Quenched from the melt with the learned potential PET-MAD, which also gave the vibrations, and relaxed with its cell in r²SCAN (our DFT code). The gap with vibrations is from one snapshot, so its difference from the gap at rest is noisy. A gap is at Γ. It passes over one filled level for every 20 anions, and up to as many empty ones that are spread over fewer than ten atoms. The optical permittivity is from r²SCAN in VASP.", "check_against_measurements": {"summary": "This method failed its check, against 20 barriers for holes by photoemission on MoS₂ and WS₂ of one or more layers. A change of insulator was 1.31 eV off (root mean square), where 0.5 was allowed and predicting no change gives 1.28. The values were 1.0 eV off, and the worst, one each of TiO₂ and ZnO, 2.5 eV. Three changes of channel on silica were 0.95 eV off, against 0.57. Six conduction edges by internal photoemission were from 0.4 eV too low to 1.4 eV too high. These figures are from before hydrogen was tethered to the anions in the melt. The channel's gap, which the barrier for electrons subtracts, is unchecked, as are the density, the permittivity and the bonds.", "properties": {}}, "known_limit": "Where our DFT code holds a lanthanide's 4f shell in the core, it uses pslibrary's PAW files with an added f projector. That projector was set by agreement with VASP, so a repeat in VASP isn't wholly independent.", "caveats": ["The learned potential treated Ho as Y. DFT has Ho with its 4f shell in the core, so the edges leave out any 4f levels.", "By our own rule, a cell is partly crystallised if its cations' strongest Bragg peak is over half a perfect crystal's. Glassy ones have 0.15 to 0.4 of it, and some lie between.", "The hybrid's gaps of these glasses can miss those of real films by about 2 eV either way. Silica's is 9.9 eV against a measured 8.9 (Afanas'ev and Stesmans, 2000)."], "quench_ps": 14.7, "partly_crystallised": false, "density_g_cm3": 6.474, "optical_permittivity_zz": 3.517, "gap_ev": {"r2scan": 3.785, "hse06": 4.754, "dielectric_dependent_pbe0": 5.798, "dielectric_dependent_pbe0_with_vibrations": 5.483}, "cations": {"Ho": {"anions_around": 6.083, "median_bond_angstrom": 2.266}, "Mg": {"anions_around": 4.583, "median_bond_angstrom": 2.041}}, "largest_force_left_ev_angstrom": 0.046, "structure_from_learned_potential": {"lattice_angstrom": [[11.284, 0.0, 0.0], [0.0, 11.284, 0.0], [0.0, 0.0, 11.284]], "sites_fractional": [["O", 0.0669, 0.8326, 0.3796], ["Ho", 0.9774, 0.7102, 0.2489], ["O", 0.5675, 0.5781, 0.1491], ["O", 0.5467, 0.9117, 0.6254], ["Ho", 0.4714, 0.6709, 0.0039], ["Ho", 0.7404, 0.6222, 0.4739], ["O", 0.457, 0.3813, 0.6775], ["Mg", 0.3614, 0.2164, 0.6831], ["Ho", 0.7049, 0.874, 0.9975], ["O", 0.9905, 0.3482, 0.7232], ["O", 0.9422, 0.6009, 0.5471], ["Mg", 0.968, 0.4676, 0.4228], ["Ho", 0.4532, 0.9378, 0.8027], ["Mg", 0.6709, 0.1707, 0.1133], ["O", 0.2611, 0.0477, 0.2746], ["O", 0.8316, 0.8793, 0.668], ["Ho", 0.4364, 0.6465, 0.2928], ["Ho", 0.629, 0.0796, 0.5464], ["O", 0.508, 0.4933, 0.9186], ["O", 0.3586, 0.9952, 0.9792], ["O", 0.0935, 0.5812, 0.3454], ["O", 0.7814, 0.446, 0.0603], ["O", 0.0946, 0.356, 0.2289], ["O", 0.4631, 0.1712, 0.5403], ["O", 0.504, 0.1148, 0.1375], ["Ho", 0.061, 0.2322, 0.5833], ["Mg", 0.3764, 0.6132, 0.5721], ["Mg", 0.1693, 0.1877, 0.1793], ["O", 0.2158, 0.587, 0.6562], ["O", 0.6767, 0.452, 0.5573], ["O", 0.5688, 0.8313, 0.137], ["O", 0.4033, 0.508, 0.4382], ["O", 0.8233, 0.7686, 0.3565], ["Ho", 0.5141, 0.3548, 0.4975], ["Mg", 0.6285, 0.1599, 0.8167], ["Mg", 0.6032, 0.4209, 0.0464], ["Mg", 0.4091, 0.361, 0.1997], ["O", 0.5842, 0.7304, 0.4022], ["O", 0.1359, 0.8307, 0.9416], ["O", 0.0141, 0.3962, 0.9944], ["Mg", 0.1501, 0.9904, 0.6441], ["O", 0.0721, 0.8227, 0.6283], ["Ho", 0.9179, 0.8956, 0.4946], ["Mg", 0.0538, 0.5022, 0.6614], ["O", 0.2649, 0.296, 0.8252], ["O", 0.1227, 0.1146, 0.0185], ["O", 0.818, 0.5107, 0.3067], ["O", 0.8261, 0.7032, 0.0555], ["Mg", 0.2032, 0.7298, 0.0589], ["Ho", 0.9355, 0.0558, 0.0837], ["O", 0.6565, 0.2296, 0.4023], ["Mg", 0.6692, 0.827, 0.7192], ["Ho", 0.4042, 0.9501, 0.1696], ["Ho", 0.2278, 0.4237, 0.3676], ["O", 0.8982, 0.3124, 0.4822], ["O", 0.7399, 0.1811, 0.6836], ["Ho", 0.146, 0.7013, 0.4887], ["Mg", 0.7402, 0.5884, 0.1603], ["O", 0.2941, 0.2976, 0.0866], ["Ho", 0.3429, 0.4794, 0.8021], ["O", 0.4621, 0.1304, 0.7954], ["O", 0.4492, 0.63, 0.7206], ["Mg", 0.5214, 0.1714, 0.3018], ["Mg", 0.8127, 0.3463, 0.6449], ["O", 0.3419, 0.7582, 0.1522], ["O", 0.0579, 0.6314, 0.0787], ["O", 0.7654, 0.0023, 0.4272], ["Mg", 0.7189, 0.3577, 0.2934], ["Ho", 0.1795, 0.4674, 0.0812], ["O", 0.319, 0.5085, 0.2102], ["O", 0.2762, 0.6098, 0.9436], ["Ho", 0.8698, 0.158, 0.37], ["O", 0.0596, 0.089, 0.7587], ["O", 0.0187, 0.1088, 0.2526], ["O", 0.725, 0.6711, 0.6669], ["Ho", 0.9047, 0.5469, 0.9364], ["Ho", 0.0749, 0.2469, 0.8774], ["Mg", 0.9311, 0.3654, 0.1506], ["Ho", 0.4076, 0.1864, 0.976], ["Ho", 0.8669, 0.0377, 0.7829], ["Ho", 0.1781, 0.74, 0.781], ["O", 0.8836, 0.1765, 0.93], ["O", 0.3716, 0.2738, 0.3463], ["O", 0.6257, 0.2549, 0.9619], ["Mg", 0.3259, 0.1211, 0.4306], ["Ho", 0.6136, 0.5243, 0.7382], ["O", 0.8882, 0.9229, 0.937], ["O", 0.57, 0.7834, 0.8787], ["Mg", 0.9008, 0.7133, 0.6822], ["O", 0.5758, 0.3318, 0.198], ["O", 0.3366, 0.7456, 0.4617], ["O", 0.8174, 0.2443, 0.1973], ["O", 0.5069, 0.987, 0.3643], ["Ho", 0.6758, 0.8869, 0.294], ["Mg", 0.7885, 0.3173, 0.9298], ["O", 0.6681, 0.9914, 0.8403], ["O", 0.2322, 0.1349, 0.5761], ["O", 0.7792, 0.4413, 0.8093], ["Mg", 0.1919, 0.9889, 0.9138], ["O", 0.1174, 0.4071, 0.5178], ["O", 0.9935, 0.0664, 0.5078], ["Mg", 0.9795, 0.7963, 0.0035], ["Mg", 0.4752, 0.8495, 0.4813], ["Mg", 0.1083, 0.9638, 0.2781], ["O", 0.0028, 0.6368, 0.7978], ["O", 0.7486, 0.0071, 0.143], ["O", 0.0195, 0.8756, 0.1529], ["O", 0.2674, 0.9166, 0.7551]]}, "structure_after_r2scan": {"lattice_angstrom": [[11.146, 0.105, -0.171], [0.105, 11.231, 0.024], [-0.171, 0.024, 11.276]], "sites_fractional": [["O", 0.0649, 0.8323, 0.3817], ["Ho", 0.9772, 0.7136, 0.2469], ["O", 0.5635, 0.5804, 0.1526], ["O", 0.5436, 0.9133, 0.6242], ["Ho", 0.473, 0.6764, 0.0048], ["Ho", 0.7406, 0.6229, 0.4749], ["O", 0.461, 0.3857, 0.6782], ["Mg", 0.3591, 0.2194, 0.6812], ["Ho", 0.706, 0.8784, 0.9986], ["O", 0.9879, 0.3442, 0.7204], ["O", 0.9414, 0.6008, 0.5477], ["Mg", 0.966, 0.4677, 0.4239], ["Ho", 0.4531, 0.9384, 0.7998], ["Mg", 0.6724, 0.1718, 0.1157], ["O", 0.2657, 0.0457, 0.274], ["O", 0.83, 0.8825, 0.6665], ["Ho", 0.4315, 0.6452, 0.2937], ["Ho", 0.6307, 0.0753, 0.5454], ["O", 0.5136, 0.5006, 0.9178], ["O", 0.3591, 0.996, 0.9757], ["O", 0.09, 0.5808, 0.3466], ["O", 0.7813, 0.4497, 0.0627], ["O", 0.0994, 0.3551, 0.2245], ["O", 0.4649, 0.1728, 0.5436], ["O", 0.5062, 0.1129, 0.1369], ["Ho", 0.0618, 0.2322, 0.5834], ["Mg", 0.3758, 0.6093, 0.5725], ["Mg", 0.1729, 0.1864, 0.1802], ["O", 0.2159, 0.5831, 0.6577], ["O", 0.6765, 0.4541, 0.5568], ["O", 0.5691, 0.8359, 0.1318], ["O", 0.4027, 0.5054, 0.4379], ["O", 0.8225, 0.7668, 0.3542], ["Ho", 0.5161, 0.3528, 0.4993], ["Mg", 0.6266, 0.1625, 0.8139], ["Mg", 0.602, 0.4223, 0.0494], ["Mg", 0.4071, 0.3624, 0.1991], ["O", 0.583, 0.7314, 0.3995], ["O", 0.1361, 0.8313, 0.938], ["O", 0.0102, 0.3964, 0.9921], ["Mg", 0.1466, 0.9884, 0.6415], ["O", 0.0677, 0.8168, 0.6297], ["Ho", 0.9165, 0.8927, 0.4954], ["Mg", 0.0545, 0.499, 0.6645], ["O", 0.2596, 0.3013, 0.8182], ["O", 0.1233, 0.115, 0.0205], ["O", 0.8139, 0.5109, 0.312], ["O", 0.8236, 0.7066, 0.0579], ["Mg", 0.2019, 0.731, 0.0614], ["Ho", 0.9394, 0.0551, 0.0834], ["O", 0.6562, 0.2272, 0.4048], ["Mg", 0.6702, 0.8289, 0.7206], ["Ho", 0.4032, 0.951, 0.1647], ["Ho", 0.2258, 0.4235, 0.3659], ["O", 0.8977, 0.3095, 0.4768], ["O", 0.7383, 0.1808, 0.6821], ["Ho", 0.1429, 0.6975, 0.4918], ["Mg", 0.7382, 0.591, 0.1635], ["O", 0.2965, 0.3008, 0.0783], ["Ho", 0.3472, 0.481, 0.804], ["O", 0.4582, 0.1305, 0.7962], ["O", 0.4464, 0.6347, 0.7229], ["Mg", 0.5213, 0.1702, 0.3004], ["Mg", 0.8117, 0.3452, 0.6441], ["O", 0.3441, 0.7605, 0.1533], ["O", 0.0566, 0.6313, 0.0783], ["O", 0.7649, 0.0008, 0.4245], ["Mg", 0.7205, 0.3567, 0.2995], ["Ho", 0.179, 0.4677, 0.0757], ["O", 0.3132, 0.5101, 0.211], ["O", 0.2778, 0.6108, 0.9443], ["Ho", 0.871, 0.1524, 0.3695], ["O", 0.0652, 0.0845, 0.7661], ["O", 0.0212, 0.1066, 0.256], ["O", 0.7258, 0.6721, 0.667], ["Ho", 0.9003, 0.5501, 0.938], ["Ho", 0.0748, 0.2473, 0.8783], ["Mg", 0.9318, 0.3645, 0.1505], ["Ho", 0.4106, 0.1846, 0.9753], ["Ho", 0.8676, 0.0384, 0.7831], ["Ho", 0.1817, 0.737, 0.7828], ["O", 0.8846, 0.177, 0.9291], ["O", 0.3695, 0.2725, 0.3439], ["O", 0.6239, 0.2555, 0.9621], ["Mg", 0.3294, 0.1188, 0.4312], ["Ho", 0.6136, 0.5284, 0.7371], ["O", 0.8879, 0.9252, 0.938], ["O", 0.5726, 0.7851, 0.8796], ["Mg", 0.9041, 0.7146, 0.6833], ["O", 0.5757, 0.3315, 0.1986], ["O", 0.3325, 0.7426, 0.4613], ["O", 0.8187, 0.2455, 0.1995], ["O", 0.5075, 0.9875, 0.3651], ["Ho", 0.6735, 0.8868, 0.2925], ["Mg", 0.7875, 0.3194, 0.9322], ["O", 0.6694, 0.9936, 0.8388], ["O", 0.2322, 0.1316, 0.5736], ["O", 0.7794, 0.4433, 0.8115], ["Mg", 0.1877, 0.9908, 0.9062], ["O", 0.1187, 0.4033, 0.5171], ["O", 0.9924, 0.0623, 0.5164], ["Mg", 0.9813, 0.7954, 0.0008], ["Mg", 0.4727, 0.8475, 0.48], ["Mg", 0.1143, 0.9604, 0.2807], ["O", 0.0048, 0.6332, 0.8018], ["O", 0.7537, 0.0074, 0.1461], ["O", 0.0288, 0.8736, 0.1509], ["O", 0.2679, 0.91, 0.7514]]}, "run_times": ["r²SCAN and HSE06 on the channel in our DFT code, 2 runs (3 to 12 atoms): 10 to 58 s each on 16 vCPUs (AMD EPYC).", "melt, quench and vibrations of the glass with PET-MAD, 6 runs (108 atoms): 974 to 2,386 s each on 4 vCPUs (AMD EPYC, Intel Xeon).", "r²SCAN relaxation of the glass in our DFT code, 6 runs (108 atoms): 104 to 237 s each on 16 vCPUs (AMD EPYC).", "levels of the glass in our DFT code, once with HSE06 and twice with dielectric-dependent PBE0, 6 runs (108 atoms): 249 to 486 s each on 16 vCPUs (AMD EPYC, Intel Xeon).", "melt and quench of the film with PET-MAD, 16 runs (147 atoms): 894 to 2,949 s each on 4 vCPUs (AMD EPYC, Intel Xeon).", "relaxation of the sheet on the film with PET-MAD and D3, 16 runs (183 atoms): 288 to 731 s each on 4 vCPUs (AMD EPYC, Intel Xeon).", "r²SCAN+rVV10 relaxation of the stack in our DFT code, 16 runs (183 atoms): 102 to 398 s each on 16 vCPUs (AMD EPYC, Intel Xeon)."]}